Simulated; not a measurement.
{"title": "H₂O replacing H on (*Ge)(*GeH)(*Si)SiH, with a second H₂O as the proton's relay, on Si₀.₅Ge₀.₅(100)-(2×1), with one H on each dimer atom, at site 2", "sort": "exchange of an end group", "process": "chemical etching, by neutral molecules or atoms in a vacuum, with no ions, light or solvent", "equation": "(*Ge)(*GeH)(*Si)SiH + H₂O(g) + H₂O(g) → (*Ge)(*GeH)(*Si)Si(OH) + H₂(g) + H₂O(g)", "notation": "A star marks an atom that is bound to the rest of the solid, a dot a dangling bond, and (g) one molecule or atom in the gas.", "surface": "Si₀.₅Ge₀.₅(100)-(2×1), with one H on each dimer atom.", "molecules": ["H₂O, water"], "series": [{"series": "A molecule breaks one of a surface atom's bonds (the proton's relay: H₂O; the surface: Si₀.₅Ge₀.₅(100)-(2×1), with one H on each dimer atom; the site: 2; the bond: to H; the atom's end groups: H; the atom's bonds to the solid: 3)", "what_changes": "the etchant", "here": "H₂O"}, {"series": "A molecule breaks one of a surface atom's bonds (the etchant: H₂O; the surface: Si₀.₅Ge₀.₅(100)-(2×1), with one H on each dimer atom; the site: 2; the bond: to H; the atom's end groups: H; the atom's bonds to the solid: 3)", "what_changes": "the proton's relay", "here": "H₂O"}, {"series": "A molecule breaks one of a surface atom's bonds (the etchant: H₂O; the proton's relay: H₂O; the atom's end groups: H; the atom's bonds to the solid: 3; the kind of bond: an end group's)", "what_changes": "the surface and its site", "here": "Si₀.₅Ge₀.₅(100)-(2×1), with one H on each dimer atom; site 2; (*Ge)(*GeH)(*Si)SiH; bond to H"}], "method": {"slab": "The slab was cut from the bulk crystal, with 7 atomic layers and an H-capped back. The lowest 2 layers and their H are held. For this record DFT relaxed all but the 32 held atoms of the slab's 80 (Ge₂₈Si₂₈H₂₄), in a periodic cell of 11.07 by 11.07 Å at 90° (1.22 nm²) that is 27.5 Å high.", "dft": "Plane-wave PAW DFT, with a cutoff of 540 eV (around which the plane waves fade out), a 2×2 mesh of k-points shifted from Γ by 0.5 and 0.5 of a step, Gaussian smearing of 0.01 eV and a dipole correction. Each gas is one molecule in a box, at the same cutoff. Structures were converged on r²SCAN+rVV10's own forces, to 0.03 eV/Å unless a doubt says otherwise, by our optimiser, in which a learned potential only chooses the next point. Each energy is then a single point with a search for lower electronic states, magnetic ones included. The values in HSE06-D3(BJ), rev-vdW-DF2, RPBE and ωB97M-V are such single points on r²SCAN+rVV10's structures, and not those methods' own minima or saddles. RPBE has no dispersion term, so can put a state that dispersion binds, as it does a large adsorbed molecule, far too high.", "search": "Paths were searched with the potential PET-MAD (PET-MAD-S 1.6, learned from r²SCAN without spin), with D3(BJ) added. From 1 choice of reacting atoms it relaxed 179 poses with the bonds half made, tried to climb from 26 of them to saddles, and drove the bonds from 16 other starts, and found 42 paths, repeats included. 6 of the lowest paths were then tried in DFT. The record gives one that runs downhill from the gas if there is one, and otherwise the lowest, preferring those without side reactions. Each saddle has a negative curvature in DFT, and was followed down on both sides. A lower path, or another reaction altogether, may exist. Any barrier between the gas and the path's start wasn't searched for in DFT. Beside those counts, a second search from 40 new starts, with another learned potential, offered DFT two further paths. The path that is given came from it. The lowest product was also sought by a second search, from new starts.", "clusters": "A value “on a cluster” is the slab's in ωB97M-V, plus the named method's less ωB97M-V's on H14Ge2O2Si2, which is cut from each structure around the reacting atoms, with H on its 8 cut bonds. A gas is its own cluster. Those runs are the DFT code's, all-electron and scalar-relativistic, with the functionals in x2c-TZVPPall with added diffuse functions, and with no counterpoise correction. CCSD(T) is on restricted Hartree–Fock orbitals, with a frozen core and frozen natural orbitals, in x2c-TZVPPall, and MP2 adds the step to x2c-QZVPPall with diffuse functions, without extrapolating. Whatever the cluster leaves out, such as most of a molecule's binding by dispersion, stays the hybrid's. As a test of the cut, the change from r²SCAN+rVV10 to ωB97M-V in the barrier differs by 0.05 eV between cluster and slab, or 4% of that value.", "zero_point_terms": "They are harmonic, from the vibrations of 12 atoms at and around the reacting bonds, with all the others held.", "warnings": "The optimiser's points go through the program's interface for dynamics, which can warn of a trajectory's energy whenever the search jumps to an unrelated structure. A real change of electronic state at a given structure shows against its single point, and is then listed as a doubt."}, "known_errors": ["Where 17 saddles from the same search were set against experiments, mostly for small molecules on silicon and metals, r²SCAN+rVV10's energy from the gas was off by 0.38 eV on average (70% of their mean size), and too low in 16. Against seven measured activation energies of eliminations from silanes, halodisilanes and germanes in the gas, r²SCAN+rVV10 with zero-point terms was off by 0.18 eV on average (8%), and missed our mark on the changes between like reactions (0.28 eV off, or about 100% of their mean size). On those molecules ωB97M-V (7%) and CCSD(T) (5%) met our marks. The highest step of one atom's removal didn't predict the measured activation energies of eight whole etches of Si and SiO₂, and missed our mark. Three of those, all by halogens or their atoms, had a stage for which no path to a stable product was found, and the other five were off by 0.8 eV on average (about 80%).", "In a random 44 steps with a whole barrier, a harder search from another seed moved that by a mean 0.04 eV (3%), and lowered no highest saddle by over 0.05 eV, but in two it found only a barrier 0.3 or 0.5 eV (5 or 48%) higher. Of eight with a partial or stray path, it lowered one by 1.05 eV (75% of those barriers' mean). Of 11 with no barrier, it gave a saddle in one. ", "Energies are electronic ones, extrapolated to no smearing, with no zero-point, thermal or entropy terms and no spin–orbit coupling. They hold for this slab and coverage, and the slab's size wasn't varied for this case."], "doubts": ["The alloy is one random arrangement, with each layer half Ge and every dimer Si–Ge, whereas Ge gathers at a real face."], "reacting_bonds": {"mechanism_searched": "The reacting Si atom gains OH, and the H atom from which it parts gains H. The proton goes by way of a second H₂O, which takes it and gives up one of its own.", "site_and_mechanism": "by a relay", "bonds_to_form": ["Si49–O81", "O84–H82", "H73–H85"], "bonds_to_break": ["O81–H82", "O84–H85", "Si49–H73"]}, "outcome": "One saddle was found on the path.", "values": [{"quantity": "barrier", "definition": "The energy of the saddle less that of the adsorbed complex. The path itself starts 0.09 eV above the latter, and no barrier between those two was calculated.", "eV": {"r²SCAN+rVV10": 1.1, "CCSD(T) on a cluster": 1.53, "HSE06-D3(BJ)": 1.19, "rev-vdW-DF2": 1.03, "RPBE": 1.18, "ωB97M-V": 1.46}, "agreement": "The slab's 4 methods with dispersion span 0.43 eV, or 39% of r²SCAN+rVV10's value.", "zero_point_term_to_add_eV": {"r²SCAN+rVV10": -0.06}}, {"quantity": "saddle's energy from the gas", "definition": "The energy of the saddle less that of the reactants apart. It's negative where the saddle lies below the gas's level.", "eV": {"r²SCAN+rVV10": 0.43, "CCSD(T) on a cluster": 0.89, "HSE06-D3(BJ)": 0.6, "rev-vdW-DF2": 0.48, "RPBE": 1.3, "ωB97M-V": 0.78}, "agreement": "The slab's 4 methods with dispersion agree on the sign, and span 0.35 eV, or 81% of r²SCAN+rVV10's value. RPBE, without dispersion, has the same sign as r²SCAN+rVV10.", "zero_point_term_to_add_eV": {"r²SCAN+rVV10": 0.08}}, {"quantity": "reverse barrier", "definition": "The energy of the saddle less that of the path's end.", "eV": {"r²SCAN+rVV10": 1.52, "CCSD(T) on a cluster": 1.95, "HSE06-D3(BJ)": 1.56, "rev-vdW-DF2": 1.5, "RPBE": 1.62, "ωB97M-V": 1.86}, "agreement": "The slab's 4 methods with dispersion span 0.36 eV, or 24% of r²SCAN+rVV10's value.", "zero_point_term_to_add_eV": {"r²SCAN+rVV10": 0.07}}, {"quantity": "largest rise", "definition": "Each method's own largest rise from one state to a later one, between the reactants and the products, among the states that it calculated. In r²SCAN+rVV10 it's from the adsorbed complex to the saddle.", "eV": {"r²SCAN+rVV10": 1.1, "CCSD(T) on a cluster": 1.53, "HSE06-D3(BJ)": 1.19, "rev-vdW-DF2": 1.03, "RPBE": 1.3, "ωB97M-V": 1.46}, "agreement": "The slab's 4 methods with dispersion span 0.43 eV, or 39% of r²SCAN+rVV10's value.", "zero_point_term_to_add_eV": {"r²SCAN+rVV10": -0.06}}, {"quantity": "adsorption energy", "definition": "The energy of the adsorbed complex less that of the reactants apart. It's negative where the gas binds, before it reacts. Only places near the reacting sites were searched.", "eV": {"CCSD(T) on a cluster": -0.64, "HSE06-D3(BJ)": -0.59, "rev-vdW-DF2": -0.55, "RPBE": 0.11, "ωB97M-V": -0.68}, "zero_point_term_to_add_eV": {"r²SCAN+rVV10": 0.14}}, {"quantity": "reaction energy", "definition": "The energy of the products apart less that of the reactants apart. It's negative where the step releases energy. The surface after was relaxed from this path's end, and may not be in its lowest form.", "eV": {"r²SCAN+rVV10": -0.62, "CCSD(T) on a cluster": -0.55, "HSE06-D3(BJ)": -0.48, "rev-vdW-DF2": -0.6, "RPBE": -0.41, "ωB97M-V": -0.55}, "agreement": "The slab's 4 methods with dispersion agree on the sign, and span 0.14 eV, or 23% of r²SCAN+rVV10's value. RPBE, without dispersion, has the same sign as r²SCAN+rVV10.", "zero_point_term_to_add_eV": {"r²SCAN+rVV10": -0.14}}, {"quantity": "reaction energy before anything leaves", "definition": "The energy of the path's end less that of the reactants apart.", "eV": {"r²SCAN+rVV10": -1.1, "CCSD(T) on a cluster": -1.06, "HSE06-D3(BJ)": -0.96, "rev-vdW-DF2": -1.03, "RPBE": -0.32, "ωB97M-V": -1.08}, "agreement": "The slab's 4 methods with dispersion agree on the sign, and span 0.14 eV, or 13% of r²SCAN+rVV10's value. RPBE, without dispersion, has the same sign as r²SCAN+rVV10.", "zero_point_term_to_add_eV": {"r²SCAN+rVV10": 0.0}}, {"quantity": "desorption energy of what leaves", "definition": "The energy of the products apart less that of the path's end. It includes the surface's relaxation afterwards, and no barrier to it was searched for.", "eV": {"r²SCAN+rVV10": 0.48, "CCSD(T) on a cluster": 0.51, "HSE06-D3(BJ)": 0.47, "rev-vdW-DF2": 0.43, "RPBE": -0.09, "ωB97M-V": 0.53}, "agreement": "The slab's 4 methods with dispersion agree on the sign, and span 0.10 eV, or 21% of r²SCAN+rVV10's value. RPBE, without dispersion, has the opposite sign to r²SCAN+rVV10.", "zero_point_term_to_add_eV": {"r²SCAN+rVV10": -0.15}}], "rate_constants": {"about": "log₁₀ of rates in s⁻¹ over one saddle at one site, by harmonic transition-state theory. Each takes its method's energies, and r²SCAN+rVV10's quantum vibrations of the atoms that the zero-point terms cover, with those under 50 cm⁻¹ raised to that. The spread is that of the methods with dispersion. It isn't the whole error, since tunnelling, other paths, anharmonic motion and the other atoms' entropy are left out. None is given where a barrier is too low for the theory, or from a molecule that the method binds by under 3kT. They haven't been checked against measurements, and aren't rates of growth or etching.", "tables": [{"of": "From the adsorbed complex over the saddle. The molecule can desorb instead, so this doesn't rank gases by how readily they react.", "rates": [{"celsius": 25, "log10_per_second": {"r²SCAN+rVV10": -6.2, "CCSD(T) on a cluster": -13.6, "HSE06-D3(BJ)": -7.9, "rev-vdW-DF2": -5.1, "RPBE": null, "ωB97M-V": -12.5}, "spread_in_decades": 8.5}, {"celsius": 250, "log10_per_second": {"r²SCAN+rVV10": 0.7, "CCSD(T) on a cluster": -3.5, "HSE06-D3(BJ)": -0.2, "rev-vdW-DF2": 1.4, "RPBE": null, "ωB97M-V": -2.9}, "spread_in_decades": 4.9}, {"celsius": 600, "log10_per_second": {"r²SCAN+rVV10": 4.3, "CCSD(T) on a cluster": 1.7, "HSE06-D3(BJ)": 3.7, "rev-vdW-DF2": 4.6, "RPBE": null, "ωB97M-V": 2.1}, "spread_in_decades": 2.9}]}, {"of": "Backwards from the path's end over the saddle. The molecule can desorb instead, so this doesn't rank gases by how readily they react.", "rates": [{"celsius": 25, "log10_per_second": {"r²SCAN+rVV10": -15.7, "CCSD(T) on a cluster": -22.8, "HSE06-D3(BJ)": -16.2, "rev-vdW-DF2": -15.3, "RPBE": null, "ωB97M-V": -21.4}, "spread_in_decades": 7.5}, {"celsius": 250, "log10_per_second": {"r²SCAN+rVV10": -4.8, "CCSD(T) on a cluster": -8.9, "HSE06-D3(BJ)": -5.1, "rev-vdW-DF2": -4.6, "RPBE": null, "ωB97M-V": -8.1}, "spread_in_decades": 4.3}, {"celsius": 600, "log10_per_second": {"r²SCAN+rVV10": 0.7, "CCSD(T) on a cluster": -1.7, "HSE06-D3(BJ)": 0.5, "rev-vdW-DF2": 0.8, "RPBE": null, "ωB97M-V": -1.3}, "spread_in_decades": 2.5}]}]}, "notes": ["A separate search over sites and conformers found no product of this equation alone that lies more than 0.05 eV below this path's."], "states": {"about": "All of these are r²SCAN+rVV10's, unless a key names another method. An atom's number is its place in the cell, and a bonded neighbour is any atom within about 1.3 times the sum of the covalent radii, which at a saddle can be a mere contact. Energies count from the surface before the step, with any arriving gas far away. An imaginary wavenumber is from DFT's curvature along a direction that the optimiser's model gave, so its size is a lower limit. Stiff vibrations are the harmonic ones above 1300 cm⁻¹, of the atoms around the reacting bonds alone. Bader's charges are left out where their basins were doubtful, and on a slab with covalent bonds between like atoms, where their signs can mislead. Löwdin's are on another scale, and are too positive by the electrons that their orbitals miss, as their mean shows. A slab's gap and edges are those of the whole thin slab at its k-points, surface states and underside included, so they aren't the material's own. Those points omit Γ, so they can overstate even the slab's gap, and serve only to compare states. Where a molecule has no bound empty level, its LUMO is a state of its box. The dipole is the whole cell's, and is positive where its positive end is on top.", "in_order": [{"state": "the surface before the step", "is": "a minimum", "lengths_Å": {"Si49–H73": 1.49}, "stiff_vibrations_per_cm": [2055, 2159], "bonded_neighbours_Å": {"Si49": "H73 1.49, Si42 2.36, Ge41 2.40, Ge52 2.45", "H73": "Si49 1.49"}, "loewdin_charges_e": {"Si49": 0.2, "H73": -0.04, "mean of all atoms": 0.03}, "gap_eV": {"r²SCAN+rVV10": 1.68, "HSE06-D3(BJ)": 2.07}, "band_edges_from_the_vacuum_eV": {"r²SCAN+rVV10": {"highest_filled": -5.06, "lowest_empty": -3.38}, "HSE06-D3(BJ)": {"highest_filled": -5.27, "lowest_empty": -3.2}}, "dipole_e_Å": 0.01}, {"state": "the first arriving gas", "is": "a molecule of H₂O", "lengths_Å": {"O81–H82": 0.96}, "stiff_vibrations_per_cm": [1642, 3811, 3913], "bonded_neighbours_Å": {"O81": "H82 0.96, H83 0.96", "H82": "O81 0.96"}, "loewdin_charges_e": {"O81": -0.73, "H82": 0.43, "mean of all atoms": 0.04}, "homo_lumo_gap_eV": {"r²SCAN+rVV10": 7.22, "HSE06-D3(BJ)": 7.97}}, {"state": "the second arriving gas", "is": "a molecule of H₂O", "lengths_Å": {"O84–H85": 0.96}, "stiff_vibrations_per_cm": [1642, 3811, 3913], "bonded_neighbours_Å": {"O84": "H85 0.96, H86 0.96", "H85": "O84 0.96"}, "loewdin_charges_e": {"O84": -0.73, "H85": 0.43, "mean of all atoms": 0.04}, "homo_lumo_gap_eV": {"r²SCAN+rVV10": 7.22, "HSE06-D3(BJ)": 7.97}}, {"state": "the adsorbed complex", "is": "a minimum off the path, the lowest that was found with the gas whole, which may lie at another site", "lengths_Å": {"O84–H82": 2.01, "O81–H82": 0.97, "O84–H85": 0.96, "O81–Ge46": 3.28, "O81–Ge54": 3.38}, "stiff_vibrations_per_cm": [1626, 1648, 2049, 2162, 3664, 3743, 3838, 3849], "bonded_neighbours_Å": {"Ge46": "Si53 2.38, Ge54 2.44, Ge38 2.44, Ge33 2.46", "Ge54": "H78 1.53, Si43 2.40, Si55 2.44, Ge46 2.44", "O81": "H83 0.96, H82 0.97", "H82": "O81 0.97", "O84": "H86 0.96, H85 0.96", "H85": "O84 0.96"}, "loewdin_charges_e": {"Ge46": 0.03, "Ge54": 0.06, "O81": -0.72, "H82": 0.41, "O84": -0.7, "H85": 0.42, "mean of all atoms": 0.03}, "gap_eV": {"r²SCAN+rVV10": 1.67, "HSE06-D3(BJ)": 2.06}, "dipole_e_Å": 0.13}, {"state": "the path's start", "is": "a minimum", "energy_eV": -0.57, "lengths_Å": {"Si49–O81": 3.25, "O84–H82": 2.04, "H73–H85": 2.76, "O81–H82": 0.97, "O84–H85": 0.96, "Si49–H73": 1.48}}, {"state": "the saddle", "is": "a saddle", "energy_eV": 0.43, "lengths_Å": {"Si49–O81": 1.76, "O84–H82": 1.08, "H73–H85": 1.24, "O81–H82": 1.39, "O84–H85": 1.09, "Si49–H73": 1.66}, "angles_deg": {"H82–O81–Si49": 109, "H73–Si49–O81": 83, "O81–H82–O84": 151, "H85–O84–H82": 89, "O84–H85–H73": 153, "Si49–H73–H85": 118}, "imaginary_wavenumber_per_cm": 603, "stiff_vibrations_per_cm": [1373, 1524, 1602, 1880, 1938, 2319, 3670, 3743], "bonded_neighbours_Å": {"Si49": "H73 1.66, O81 1.76, Si42 2.36, Ge41 2.41, Ge52 2.64", "H73": "Si49 1.66", "O81": "H83 0.97, Si49 1.76", "H82": "O84 1.08", "O84": "H86 0.97, H82 1.08, H85 1.09", "H85": "O84 1.09"}, "loewdin_charges_e": {"Si49": 0.57, "H73": -0.21, "O81": -0.71, "H82": 0.41, "O84": -0.54, "H85": 0.35, "mean of all atoms": 0.03}, "gap_eV": {"r²SCAN+rVV10": 1.64, "HSE06-D3(BJ)": 2.03}, "dipole_e_Å": 0.33}, {"state": "the path's end", "is": "a minimum", "energy_eV": -1.1, "lengths_Å": {"Si49–O81": 1.68, "O84–H82": 0.97, "H73–H85": 0.74, "O81–H82": 1.85, "O84–H85": 3.69, "Si49–H73": 3.99}, "stiff_vibrations_per_cm": [1644, 2042, 3611, 3825, 3845, 4379], "bonded_neighbours_Å": {"Si49": "O81 1.68, Si42 2.36, Ge41 2.40, Ge52 2.45", "H73": "H85 0.74", "O81": "H83 0.96, Si49 1.68", "H82": "O84 0.97", "O84": "H86 0.96, H82 0.97", "H85": "H73 0.74"}, "loewdin_charges_e": {"Si49": 0.63, "H73": 0.03, "O81": -0.73, "H82": 0.4, "O84": -0.72, "H85": 0.03, "mean of all atoms": 0.03}, "gap_eV": {"r²SCAN+rVV10": 1.62, "HSE06-D3(BJ)": 2.02}, "dipole_e_Å": 0.16}, {"state": "the surface after the step", "is": "a minimum", "lengths_Å": {"Si49–O81": 1.66}, "stiff_vibrations_per_cm": [2043, 3842], "bonded_neighbours_Å": {"Si49": "O81 1.66, Si42 2.36, Ge41 2.40, Ge52 2.46", "O81": "H83 0.96, Si49 1.66"}, "loewdin_charges_e": {"O81": -0.74, "mean of all atoms": 0.03}, "gap_eV": {"r²SCAN+rVV10": 1.63, "HSE06-D3(BJ)": 2.02}, "band_edges_from_the_vacuum_eV": {"r²SCAN+rVV10": {"highest_filled": -4.93, "lowest_empty": -3.31}, "HSE06-D3(BJ)": {"highest_filled": -5.15, "lowest_empty": -3.13}}, "dipole_e_Å": 0.1}, {"state": "the first leaving gas", "is": "a molecule of H₂", "lengths_Å": {"H73–H85": 0.74}, "stiff_vibrations_per_cm": [4429], "bonded_neighbours_Å": {"H73": "H85 0.74", "H85": "H73 0.74"}, "loewdin_charges_e": {"H73": 0.04, "H85": 0.04, "mean of all atoms": 0.04}, "homo_lumo_gap_eV": {"r²SCAN+rVV10": 10.91, "HSE06-D3(BJ)": 11.49}}, {"state": "the second leaving gas", "is": "a molecule of H₂O", "lengths_Å": {"O84–H82": 0.96}, "stiff_vibrations_per_cm": [1642, 3812, 3913], "bonded_neighbours_Å": {"H82": "O84 0.96", "O84": "H82 0.96, H86 0.96"}, "loewdin_charges_e": {"H82": 0.43, "O84": -0.73, "mean of all atoms": 0.04}, "homo_lumo_gap_eV": {"r²SCAN+rVV10": 7.22, "HSE06-D3(BJ)": 7.97}}]}, "structures": {"about": "Positions in Å of the reacting groups and the atoms that hold them, with the vacuum along +z. The minima and saddles are r²SCAN+rVV10's. The slab is periodic in its plane, so two bonded atoms may be printed a cell apart.", "the path's start": "Ge41 4.23 4.07 13.91; Si42 6.98 6.84 13.90; Si49 6.03 5.06 15.13; Ge52 7.76 3.33 15.19; H73 5.56 5.40 16.49; O81 7.65 6.01 17.78; H82 7.05 6.75 17.62; H83 8.41 6.41 18.22; O84 5.71 8.13 16.94; H85 4.75 7.99 16.97; H86 5.81 9.09 16.89", "the saddle": "Ge41 4.23 4.07 13.97; Si42 7.00 6.83 13.80; Si49 5.88 5.31 15.21; Ge52 7.69 3.40 15.15; H73 4.73 6.46 15.55; O81 6.20 5.43 16.94; H82 6.00 6.74 17.36; H83 6.92 4.86 17.24; O84 5.52 7.71 17.26; H85 5.00 7.34 16.39; H86 6.19 8.34 16.94", "the path's end": "Ge41 4.22 4.08 13.94; Si42 6.99 6.85 13.85; Si49 6.08 5.07 15.10; Ge52 7.79 3.31 15.14; H73 2.61 5.16 17.06; O81 5.73 5.62 16.64; H82 5.53 7.45 16.67; H83 5.17 5.05 17.18; O84 5.44 8.40 16.47; H85 2.81 5.87 17.01; H86 6.26 8.79 16.79"}, "run_times": ["search for the step's paths with the learned potential PET-MAD and D3(BJ) (86 atoms): 1,681 s on 16 vCPUs (AMD EPYC).", "starts for a second search with the learned potential PET-MAD and D3(BJ) (86 atoms): 187 s on 8 vCPUs (Intel Xeon).", "searches for saddles and their ends with a learned potential, and not DFT (86 atoms): 40 s on one shared H100.", "single points on a second search's paths with the learned potential PET-MAD and D3(BJ) (86 atoms): 51 s on 4 vCPUs (AMD EPYC).", "r²SCAN+rVV10 relaxation, with the learned potential PET-MAD choosing the steps, 13 runs (80 to 86 atoms): 51 to 234 s each on 16 vCPUs (AMD EPYC, Intel Xeon).", "r²SCAN+rVV10 single point, with a search for lower electronic states, 16 runs (80 to 86 atoms): 78 to 163 s each on 16 vCPUs (AMD EPYC, Intel Xeon).", "r²SCAN+rVV10 relaxation of a molecule in the DFT code, with the learned potential PET-MAD choosing the steps, 3 runs (2 to 3 atoms): 9 to 33 s each on 8 vCPUs (AMD EPYC, Intel Xeon).", "r²SCAN+rVV10 single point of a molecule in the DFT code, with a search for lower electronic states, 3 runs (2 to 3 atoms): 13 to 35 s each on 8 vCPUs (AMD EPYC).", "r²SCAN+rVV10 search for saddles and their ends in the DFT code, with the learned potential PET-MAD choosing the steps (86 atoms): 1,361 s on 16 vCPUs (AMD EPYC).", "search for the lowest product with the learned potential PET-MAD and D3(BJ), 2 runs (83 to 86 atoms): 96 to 271 s each on 16 vCPUs (AMD EPYC).", "first guesses at the step's saddles with the learned potential PET-MAD and D3(BJ) (83 atoms): 343 s on 16 vCPUs (AMD EPYC).", "relaxations with a learned potential, and not DFT (81 atoms): 24 s on one shared H100.", "checks of the proposed structures with the learned potential PET-MAD and D3(BJ) (83 atoms): 24 s on 8 vCPUs (AMD EPYC).", "rev-vdW-DF2 single point of a molecule in the DFT code, with a search for lower electronic states, 3 runs (2 to 3 atoms): 9 to 24 s each on 8 vCPUs (AMD EPYC, Intel Xeon).", "RPBE single point of a molecule in the DFT code, with a search for lower electronic states, 3 runs (2 to 3 atoms): 6 to 14 s each on 8 vCPUs (AMD EPYC).", "HSE06-D3(BJ) single point of a molecule in the DFT code, with a search for lower electronic states, 3 runs (2 to 3 atoms): 11 to 26 s each on 8 vCPUs (AMD EPYC).", "ωB97M-V single point of a molecule in the DFT code, with a search for lower electronic states, 3 runs (2 to 3 atoms): 30 to 92 s each on 8 vCPUs (AMD EPYC).", "rev-vdW-DF2 single point, with a search for lower electronic states (80 atoms): 81 s on 16 vCPUs (Intel Xeon).", "RPBE single point, with a search for lower electronic states (80 atoms): 84 s on 16 vCPUs (AMD EPYC).", "HSE06-D3(BJ) single point, with a search for lower electronic states (80 atoms): 16 s on one H200.", "ωB97M-V single point, with a search for lower electronic states (80 atoms): 46 s on one H200.", "rev-vdW-DF2 single points on 4 structures in the DFT code, with a search for lower electronic states (86 atoms): 333 s on 16 vCPUs (Intel Xeon).", "RPBE single points on 4 structures in the DFT code, with a search for lower electronic states (86 atoms): 246 s on 16 vCPUs (AMD EPYC).", "HSE06-D3(BJ) single points on 4 structures in the DFT code, with a search for lower electronic states (86 atoms): 64 s on one H200.", "ωB97M-V single points on 4 structures in the DFT code, with a search for lower electronic states (86 atoms): 181 s on one H200.", "r²SCAN+rVV10 force constants by finite differences in the DFT code, 5 runs (80 to 86 atoms): 597 to 1,605 s each on 16 vCPUs (AMD EPYC, Intel Xeon).", "r²SCAN+rVV10 force constants by finite differences in the DFT code, 3 runs (2 to 3 atoms): 32 to 85 s each on 8 vCPUs (AMD EPYC).", "single points of a molecule or a capped cluster in HSE06-D3(BJ), ωB97M-V, r²SCAN+rVV10, in a triple-zeta basis, in the DFT code, 8 runs (2 to 20 atoms): 2 to 24 s each on 8 vCPUs (AMD EPYC, Intel Xeon).", "CCSD(T) of a molecule or a capped cluster in a triple-zeta basis, with MP2 in a quadruple-zeta one, in the DFT code, 5 runs (14 to 20 atoms): 33 to 117 s each on 16 vCPUs (AMD EPYC, Intel Xeon).", "CCSD(T) of a molecule or a capped cluster in a triple-zeta basis, with MP2 in a quadruple-zeta one, in the DFT code, 3 runs (2 to 3 atoms): 3 to 4 s each on 8 vCPUs (AMD EPYC)."]}